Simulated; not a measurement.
{"conductor": "Ni2Al3 (D513)", "space_group": "P-3m1 (164)", "shape": "a free-standing (11-20) film", "atoms_in_the_bare_cut's_repeat": "Al21Ni14", "nominal_thickness_nm_at_r²SCAN's_lattice": 1.4, "series": ["The (11-20) films of Ni2Al3 (D513)"], "about": "The ballistic conductance counts the channels that are open along the current, with the atoms at rest. It's the most that this perfect periodic structure could pass, with ideal contacts, and isn't a resistivity: a real line conducts far less once it's longer than a mean free path, and roughness can scatter its surface's states most.", "method": "Plane-wave PAW DFT in VASP, in r²SCAN, PBEsol and RPBE, at 450 eV, with the datasets Al and Ni, about 15 Å of vacuum and no dipole correction. The structure is r²SCAN's, and in PBEsol and RPBE it's scaled evenly to that method's own bulk volume, without being relaxed again. The self-consistent run, which gives the work function, has a Gaussian smearing of 0.06 eV, and k-points that span 60 Å or more. In its fixed potential we took the bands and their slopes at 140 k-points in r²SCAN. Our own script then continued each level linearly across its cell of that mesh, found the chemical potential at 300 K, and averaged the number of open channels over the electrons' energies. The bulk's values are calculated likewise, along the same direction. The nominal thickness is that of a layer that holds the conductor's atoms at the bulk's mean volume for an atom. The excess energy is at 0 K, over as much of the bulk crystal as its atoms make. 1 fΩ m² is 10⁻¹⁵ Ω m², and one quantum is 77.5 µS.", "structure_found_by": "It's a flat cut through the crystal. It keeps r²SCAN's bulk lattice along its plane, in the shortest repeat. PBEsol relaxed all its atoms, both as cut and from a shaken start with no symmetry. The shaken one ended no lower, to within 10 meV, so r²SCAN then relaxed the other. Longer repeats and other packings weren't searched, so it needn't be the lowest form, and a real film might reconstruct or break up. r²SCAN's relaxation has 0.1 eV of smearing, and k-points that span 40 Å or more. With those it also tried a start with parallel moments and one with mixed signs. No moment of 0.1 μB stayed that lowers the cell by 3 meV, so the final runs start with no spin.", "tests": "Our sums gave free electrons' exact conductance within 1% in one, two and three dimensions, but they can miscount at a node or a small gap, usually upwards, unless the mesh there is very fine. Several metals' bulk conductances are within about 1% of those that a second code, our DFT code, gave by another method, and CoSi's and CuAl2's within 3%. A finer mesh moved most tested bulks' by at most about 1%. In seven films, of Cu, Ru, Mo, NiAl, MoP, CoSi and NbAs, a cutoff of 600 eV, 5 Å more vacuum, denser k-points or a finer mesh for the bands moved r²SCAN's conductance by at most 1.1%, its excess energy by 0.4% and its work function by 0.03 eV (0.7%). ", "lab_check": "The conductance hasn't been checked against measurements. The work functions missed our check, on 24 clean faces of ten elements, in films of 1.5 nm or more, against Derry, Kern and Worth's recommended values (as arXiv:1902.07811 quotes them). On average r²SCAN's were 0.28 eV (5.9%) off, PBEsol's 0.20 eV (4.2%) and RPBE's 0.41 eV (8.7%), mostly too low, where our mark was 5%. Their changes between faces were 38 to 43% off, against a mark of 35%, though about 89% had the right sign.", "results": {"r²SCAN": {"ballistic_conductance_along": {"[0001]": {"in_quanta_of_2e2_over_h_per_nm_of_width": 10.2, "per_area_of_the_cross_section_per_fOhm_m2": 0.564, "the_bulk's_per_fOhm_m2": 0.427, "over_the_bulk's": 1.32, "quanta_with_the_chemical_potential_shifted_by_eV": {"-0.2": 10.5, "-0.1": 10.2, "+0.1": 9.7, "+0.2": 9.32}, "conductivity_over_the_bulk's_if_all_states_had_one_lifetime": 1.04}, "[1-100]": {"in_quanta_of_2e2_over_h_per_nm_of_width": 10.6, "per_area_of_the_cross_section_per_fOhm_m2": 0.584, "the_bulk's_per_fOhm_m2": 0.575, "over_the_bulk's": 1.02, "quanta_with_the_chemical_potential_shifted_by_eV": {"-0.2": 10.6, "-0.1": 10.3, "+0.1": 10.1, "+0.2": 10.3}, "conductivity_over_the_bulk's_if_all_states_had_one_lifetime": 0.704}}, "density_of_states_at_the_chemical_potential_per_eV_and_atom_of_the_conductor": 0.35, "the_bulk's_density_of_states": 0.245, "work_function_eV": 4.81, "excess_energy_eV_per_atom": 0.226, "excess_energy_per_nominal_surface_J_m2": 1.88}, "PBEsol": {"lengths_scaled_by": 1.0001, "ballistic_conductance_along": {"[0001]": {"in_quanta_of_2e2_over_h_per_nm_of_width": 10.4, "per_area_of_the_cross_section_per_fOhm_m2": 0.575, "the_bulk's_per_fOhm_m2": 0.462, "over_the_bulk's": 1.24, "quanta_with_the_chemical_potential_shifted_by_eV": {"-0.2": 10.7, "-0.1": 10.3, "+0.1": 9.76, "+0.2": 9.76}, "conductivity_over_the_bulk's_if_all_states_had_one_lifetime": 0.968}, "[1-100]": {"in_quanta_of_2e2_over_h_per_nm_of_width": 11.0, "per_area_of_the_cross_section_per_fOhm_m2": 0.607, "the_bulk's_per_fOhm_m2": 0.605, "over_the_bulk's": 1.0, "quanta_with_the_chemical_potential_shifted_by_eV": {"-0.2": 10.9, "-0.1": 10.7, "+0.1": 10.3, "+0.2": 10.6}, "conductivity_over_the_bulk's_if_all_states_had_one_lifetime": 0.687}}, "density_of_states_at_the_chemical_potential_per_eV_and_atom_of_the_conductor": 0.402, "the_bulk's_density_of_states": 0.273, "work_function_eV": 4.79, "excess_energy_eV_per_atom": 0.227, "excess_energy_per_nominal_surface_J_m2": 1.89}, "RPBE": {"lengths_scaled_by": 1.017, "ballistic_conductance_along": {"[0001]": {"in_quanta_of_2e2_over_h_per_nm_of_width": 10.2, "per_area_of_the_cross_section_per_fOhm_m2": 0.556, "the_bulk's_per_fOhm_m2": 0.449, "over_the_bulk's": 1.24, "quanta_with_the_chemical_potential_shifted_by_eV": {"-0.2": 10.6, "-0.1": 10.2, "+0.1": 9.65, "+0.2": 9.59}, "conductivity_over_the_bulk's_if_all_states_had_one_lifetime": 0.977}, "[1-100]": {"in_quanta_of_2e2_over_h_per_nm_of_width": 10.6, "per_area_of_the_cross_section_per_fOhm_m2": 0.579, "the_bulk's_per_fOhm_m2": 0.584, "over_the_bulk's": 0.991, "quanta_with_the_chemical_potential_shifted_by_eV": {"-0.2": 10.5, "-0.1": 10.2, "+0.1": 10.0, "+0.2": 10.3}, "conductivity_over_the_bulk's_if_all_states_had_one_lifetime": 0.68}}, "density_of_states_at_the_chemical_potential_per_eV_and_atom_of_the_conductor": 0.412, "the_bulk's_density_of_states": 0.286, "work_function_eV": 4.6, "excess_energy_eV_per_atom": 0.19, "excess_energy_per_nominal_surface_J_m2": 1.53}}, "agreement_on_the_conductance_per_area": {"[0001]": {"range_across_methods_as_percent_of_their_mean": 3, "it_is": "above the bulk's in every method"}, "[1-100]": {"range_across_methods_as_percent_of_their_mean": 5, "it_is": "within 3% of the bulk's in at least one method"}}, "inside_the_film": {"about": "In r²SCAN. The shares of the conductance along [0001] weigh each state by its projections on the atoms' spheres, which favour d orbitals.", "layers": 7, "spacings_of_the_top_layers_in_the_bulk_and_here_A": [[2.0, 1.974], [2.0, 2.003], [2.0, 2.004]], "percent_of_the_conductance_by_layer_from_the_top": [["Al3Ni2", 18.5], ["Al3Ni2", 14.6], ["Al3Ni2", 11.4], ["Al3Ni2", 11.2], ["Al3Ni2", 11.4], ["Al3Ni2", 14.6], ["Al3Ni2", 18.5]]}, "structure_in_r²SCAN": {"repeat_A": [[4.8657, 0.0, 0.0], [0.0, 6.9292, 0.0]], "currents'_directions": {"[0001]": [1.0, 0.0, 0.0], "[1-100]": [0.0, 1.0, 0.0]}, "atoms_A": [["Ni", 4.176, 4.603, 7.565], ["Ni", 0.69, 2.326, 7.565], ["Al", 1.722, 4.582, 7.503], ["Al", 3.144, 2.347, 7.503], ["Al", 0.0, 0.0, 7.458], ["Ni", 4.144, 1.139, 9.508], ["Ni", 0.722, 5.79, 9.508], ["Al", 1.708, 1.156, 9.467], ["Al", 3.158, 5.774, 9.467], ["Al", 0.0, 3.465, 9.514], ["Ni", 4.15, 4.621, 11.498], ["Ni", 0.716, 2.308, 11.498], ["Al", 1.714, 4.624, 11.495], ["Al", 3.152, 2.305, 11.495], ["Al", 0.0, 0.0, 11.497], ["Ni", 4.153, 1.16, 13.5], ["Ni", 0.712, 5.769, 13.5], ["Al", 1.711, 1.156, 13.5], ["Al", 3.154, 5.773, 13.5], ["Al", 0.0, 3.465, 13.5], ["Ni", 4.15, 4.621, 15.502], ["Ni", 0.716, 2.308, 15.502], ["Al", 1.714, 4.624, 15.505], ["Al", 3.152, 2.305, 15.505], ["Al", 0.0, 0.0, 15.503], ["Ni", 4.144, 1.139, 17.492], ["Ni", 0.722, 5.79, 17.492], ["Al", 1.708, 1.156, 17.533], ["Al", 3.158, 5.774, 17.533], ["Al", 0.0, 3.465, 17.486], ["Ni", 4.176, 4.603, 19.435], ["Ni", 0.69, 2.326, 19.435], ["Al", 1.722, 4.582, 19.497], ["Al", 3.144, 2.347, 19.497], ["Al", 0.0, 0.0, 19.542]]}, "run_times": ["r²SCAN relaxation of a bulk crystal, in VASP, 2 runs (5 atoms): 68 to 247 s each on 16 vCPUs (AMD EPYC).", "r²SCAN bands of a bulk crystal, in VASP (5 atoms): 416 s on 32 vCPUs (AMD EPYC).", "PBEsol relaxation of a bulk crystal, in VASP, 2 runs (5 atoms): 26 to 65 s each on 16 vCPUs (Intel Xeon).", "PBEsol bands of a bulk crystal, in VASP (5 atoms): 139 s on 32 vCPUs (AMD EPYC).", "RPBE relaxation of a bulk crystal, in VASP, 2 runs (5 atoms): 31 to 54 s each on 16 vCPUs (AMD EPYC).", "RPBE bands of a bulk crystal, in VASP (5 atoms): 192 s on 32 vCPUs (AMD EPYC).", "PBEsol relaxation of a film, in VASP, 2 runs (35 atoms): 982 to 984 s each on 32 vCPUs (AMD EPYC).", "r²SCAN relaxation of a film, in VASP (35 atoms): 1,768 s on 32 vCPUs (Intel Xeon).", "r²SCAN single point of a film, in VASP, 2 runs (35 atoms): 1,981 to 3,814 s each on 32 vCPUs (AMD EPYC).", "r²SCAN bands of a film, in VASP (35 atoms): 5,737 s on 32 vCPUs (Intel Xeon).", "r²SCAN single point of a bulk crystal, in VASP (5 atoms): 814 s on 16 vCPUs (AMD EPYC).", "PBEsol bands of a film, in VASP (35 atoms): 2,597 s on 32 vCPUs (AMD EPYC).", "PBEsol single point of a bulk crystal, in VASP (5 atoms): 214 s on 16 vCPUs (AMD EPYC).", "RPBE bands of a film, in VASP (35 atoms): 2,476 s on 32 vCPUs (AMD EPYC).", "RPBE single point of a bulk crystal, in VASP (5 atoms): 335 s on 16 vCPUs (AMD EPYC)."]}